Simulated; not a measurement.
{"formula": "CrRhPt2", "space_group": "P4/mmm", "property": "magnetic moments under pressure", "method": {"name": "r²SCAN, from cells of slightly less and more volume with the shape and atoms relaxed, at 0 K", "program": "dft", "known_error": "In our tests of r²SCAN on three strongly magnetic metals, the net moment's fall with pressure was within 12% of the measured one in two of them, but three times too small in YFe₂, and in 29 crystals whose d ln m/d ln V was 1 or more, another meta-GGA found no magnetic order in half, and typically differed by a factor of two in the rest."}, "notes": ["The values leave out spin–orbit coupling.", "The remaining notes are on the crystal's structure and ground state.", "r²SCAN puts the magnetic metals Cr, Fe and Co too low in energy beside many of their compounds, so one that has been made can seem unstable, most of all where that element is among its competing phases.", "r²SCAN can give a metal moments that are too large, or that the real one lacks, and can choose the wrong order."], "caution": "The crystal's structure or ground state is in some doubt; see the notes after the results.", "values": {"log_moment_slope_with_log_volume": 1.64, "hydrostatic_bulk_modulus_GPa": 236}, "structure": {"cell": {"a": 3.851, "c": 3.866}, "sites": [["Cr", "1a", 0, 0, 0], ["Rh", "1c", 0.5, 0.5, 0], ["Pt", "2e", 0, 0.5, 0.5]], "relaxed_in": "r²SCAN", "starting_structure": "a calculated one from the Open Quantum Materials Database"}, "ground_state": {"method": "r²SCAN", "program": "dft", "energy_above_hull_meV_per_atom": 22, "magnetic_order": "ferromagnetic", "kind_of_order_is_decided_in_this_method": false}, "notes_on_the_results": {"notes": ["With 2% less and more volume (steps of 0.02 in ln V), and the shape and atoms relaxed, in the same magnetic order, the pressure changes by +5.01 and −4.45 GPa, which is a bulk modulus of 236 GPa. Each 1% of volume changes a by 0.34% and c by 0.32%.", "The integral of the spin density's size, which is 0.94 μB per atom, changes by −3.14% when squeezed and by +3.43% when stretched, so d ln m/d ln V is 1.64. The net moment changes by −0.005 and +0.005 μB per formula unit.", "The remaining notes are on the crystal's structure and ground state.", "The magnetic order is undecided, since the states that were compared may fill their orbitals differently."]}, "run_times": {"this_property": ["r²SCAN relaxation in a fixed cell, 5 runs (4 atoms, 3,456 k-points, spin-polarised, 1 step): 13 to 20 s each on 16 vCPUs, summing to 76 s."]}}